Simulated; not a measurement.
{"formula": "Mn3OF5", "space_group": "P-1", "property": "magnetic ordering temperature, exchange couplings and magnons", "method": {"name": "r²SCAN+U (U = 1.7 eV on Mn) fit to collinear orders' energies, with a classical Monte Carlo", "program": "The DFT code and UppASD 6.0.2", "known_error": "On oxides and fluorides with a U it was mostly too low, and came within a quarter of the measured ordering temperature for 7 of 9 in our first test but only 1 of 11 in a second, where it gave 0.1 to 2 times the measured one, and it was far too high for a ferromagnetic iodide."}, "notes": ["The couplings are from the energies of collinear orders, with the relaxed crystal held. 123 runs were made, in cells of up to 36 atoms. The k-meshes have 45 to 90 points.", "The Curie–Weiss temperature is much rougher than an ordering temperature, and can have the wrong sign where couplings compete.", "A coupling's neighbours are the number of such pairs that an atom of its first site has, on average.", "With a U the couplings and magnons may still be too strong. Classical spins order too low, which can hide that in the temperature.", "An element's sites are numbered as they come in the structure.", "The remaining notes are on the crystal's structure and ground state.", "In our tests on five chlorides and bromides, the gap in r²SCAN with a U was up to 1.5 eV too narrow. We have tested no fluoride, whose gap may be several eV too narrow.", "r²SCAN+U can choose the wrong magnetic order, or give one to a crystal that really has none."], "caution": "Some of these results are doubtful; see the notes after them.", "structure": {"cell": {"a": 4.797, "b": 5.658, "c": 8.112, "alpha": 87.64, "beta": 89.32, "gamma": 86.64}, "sites": [["Mn", "1a", 0, 0, 0], ["Mn", "1e", 0.5, 0.5, 0], ["Mn", "2i", 0.0004, 0.3363, 0.6637], ["Mn", "2i", 0.4625, 0.8522, 0.6908], ["O", "2i", 0.2871, 0.781, 0.9196], ["F", "2i", 0.1775, 0.9768, 0.2306], ["F", "2i", 0.1898, 0.6418, 0.5697], ["F", "2i", 0.2144, 0.2786, 0.8941], ["F", "2i", 0.315, 0.4696, 0.221], ["F", "2i", 0.3199, 0.1494, 0.549]], "relaxed_in": "r²SCAN+U (U = 1.7 eV on Mn)", "starting_structure": "a calculated one from the Materials Project"}, "values": {"curie_temperature_K": 93, "mean_field_temperature_K": 277, "curie_weiss_temperature_K": 113, "model_keeps_the_order": true, "magnon_bandwidth_meV": 61, "spin_wave_stiffness_meV_Å2": 86, "exchange_stiffness_pJ_per_m": 1.2, "mean_spins_with_what_they_induce_μB": {"Mn1": 4.0, "Mn2": 4.0, "Mn3": 5.0, "Mn4": 5.0}, "chief_couplings": [{"pair": "Mn2–Mn4", "distance_Å": 3.14, "neighbours": 2, "spins": "parallel", "J_meV": 23.3}, {"pair": "Mn2–Mn4", "distance_Å": 5.65, "neighbours": 2, "spins": "parallel", "J_meV": 0.5}, {"pair": "Mn2–Mn4", "distance_Å": 6.29, "neighbours": 2, "spins": "parallel", "J_meV": 1.7}, {"pair": "Mn2–Mn4", "distance_Å": 6.58, "neighbours": 2, "spins": "parallel", "J_meV": 0.5}, {"pair": "Mn3–Mn3", "distance_Å": 3.18, "neighbours": 1, "spins": "parallel", "J_meV": 0.5}, {"pair": "Mn1–Mn3", "distance_Å": 3.26, "neighbours": 2, "spins": "opposed", "J_meV": 2.3}, {"pair": "Mn1–Mn3", "distance_Å": 5.73, "neighbours": 2, "spins": "opposed", "J_meV": 0.43}, {"pair": "Mn1–Mn3", "distance_Å": 5.78, "neighbours": 2, "spins": "opposed", "J_meV": 0.7}, {"pair": "Mn1–Mn3", "distance_Å": 6.56, "neighbours": 2, "spins": "opposed", "J_meV": 1.2}, {"pair": "Mn1–Mn3", "distance_Å": 7.4, "neighbours": 2, "spins": "opposed", "J_meV": 0.31}, {"pair": "Mn3–Mn4", "distance_Å": 3.42, "neighbours": 1, "spins": "opposed", "J_meV": -2.8}, {"pair": "Mn3–Mn4", "distance_Å": 3.79, "neighbours": 1, "spins": "opposed", "J_meV": -4.2}, {"pair": "Mn3–Mn4", "distance_Å": 3.79, "neighbours": 1, "spins": "opposed", "J_meV": -2.5}, {"pair": "Mn3–Mn4", "distance_Å": 3.87, "neighbours": 1, "spins": "opposed", "J_meV": -3.1}, {"pair": "Mn3–Mn4", "distance_Å": 3.87, "neighbours": 1, "spins": "opposed", "J_meV": -1.6}, {"pair": "Mn3–Mn4", "distance_Å": 3.98, "neighbours": 1, "spins": "opposed", "J_meV": -2.3}, {"pair": "Mn1–Mn4", "distance_Å": 3.43, "neighbours": 2, "spins": "parallel", "J_meV": 23.5}, {"pair": "Mn1–Mn4", "distance_Å": 3.77, "neighbours": 2, "spins": "parallel", "J_meV": 1.8}, {"pair": "Mn1–Mn4", "distance_Å": 5.82, "neighbours": 2, "spins": "parallel", "J_meV": 1.4}, {"pair": "Mn4–Mn4", "distance_Å": 3.48, "neighbours": 1, "spins": "parallel", "J_meV": -1.0}, {"pair": "Mn4–Mn4", "distance_Å": 4.8, "neighbours": 2, "spins": "parallel", "J_meV": -0.6}, {"pair": "Mn4–Mn4", "distance_Å": 6.85, "neighbours": 1, "spins": "parallel", "J_meV": -1.6}, {"pair": "Mn4–Mn4", "distance_Å": 7.2, "neighbours": 2, "spins": "parallel", "J_meV": -0.7}, {"pair": "Mn1–Mn2", "distance_Å": 3.6, "neighbours": 2, "spins": "parallel", "J_meV": 18.3}, {"pair": "Mn1–Mn2", "distance_Å": 3.81, "neighbours": 2, "spins": "parallel", "J_meV": -0.9}, {"pair": "Mn2–Mn3", "distance_Å": 3.72, "neighbours": 2, "spins": "opposed", "J_meV": 1.9}, {"pair": "Mn2–Mn3", "distance_Å": 3.83, "neighbours": 2, "spins": "opposed", "J_meV": -1.4}]}, "ground_state": {"method": "r²SCAN+U", "program": "dft", "energy_above_hull_meV_per_atom": 42, "magnetic_order": "ferrimagnetic"}, "notes_on_the_results": {"notes": ["They are fitted to E = −Σ J e·e over pairs of unit vectors, so a positive J favours parallel spins. There are 64 couplings, out to 7.4 Å, which take in those of longer bonds. Of the couplings, 37 are too small to tell from none, and taken as none. The fit has no separate term for 11 bonds within that reach, the shortest at 5.81 Å, so their couplings are either missing or taken in by others. The fit misses the energies by 0.31 meV per spin, where those energies span 46 meV per spin.", "All of one atom's couplings add up to: Mn1 +78.5, Mn2 +85.9, Mn3 +11.8, Mn4 +64.2 meV. In such a sum each counts as positive where it favours this order. In the model, parallel spins lie 7.5 meV per spin above this order, with the structure held.", "In the model this order is stable against every small turn, so no spiral, canting or other order lies lower.", "Near its ordering temperature its more weakly coupled spins have lost most of their order, which loosens the ties among the rest. So that temperature is from a second Monte Carlo, on a larger sample that is shaped for the stiffness left there. It is only an estimate, and may be the temperature at which the order spreads across one of that sample's layers. In a ferrimagnet the Curie–Weiss temperature describes only the susceptibility far above the transition, and says little about the transition itself.", "The magnons are from linear spin-wave theory without anisotropy. Their stiffness is the geometric mean of three principal values that run from 45 to 230 meV Å².", "With the same couplings, quantum spins that all had one S would have mean-field and Curie–Weiss temperatures (S + 1)/S times as large as these classical ones. But the model's moments differ in size, and if the real spins do too, no such factor holds.", "The remaining notes are on the crystal's structure and ground state.", "Another structure of this formula, one from the Materials Project in space group C2/m, lies 21 meV per atom below the crystal."]}, "run_times": {"this_property": ["r²SCAN+U single point, 123 runs (spin-polarised): from 12 s to 2.5 min (both of those: 36 atoms, 48 k-points) on 16 vCPUs, summing to 1.9 h.", "UppASD, classical Heisenberg Monte Carlo temperature scan with the model's ground state and spin waves (6 spins and 51 couplings per cell, supercells of some thousands of spins): 19 s on 16 vCPUs (AMD EPYC).", "UppASD, classical Heisenberg Monte Carlo temperature scan on a larger sample (a supercell of some tens of thousands of spins): 2.3 min on 16 vCPUs (AMD EPYC).", "Together these used 31 vCPU-hours."]}}